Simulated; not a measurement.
{"formula": "RbCuMgS2", "space_group": "Cmme", "property": "refractive index and optical absorption", "method": {"name": "r²SCAN+rVV10 by independent particles, moved to HSE06's gap, without excitons, local fields, phonons or spin–orbit coupling", "program": "dft", "known_error": "In our tests on 54 crystals with direct gaps over 1.2 eV, it missed the refractive index measured below the gap by 3% on average, while Abbe numbers were about a quarter too high, and absorption near the edge was often only half the measured."}, "notes": ["The onsets share the error of HSE06's gap. In our tests on 80 compounds of Cu or Ag, HSE06 missed the measured gap by 0.35 eV on average, and was usually too narrow.", "Coordinates of k are in the reciprocal axes of the conventional cell.", "The remaining notes are on the crystal's structure and ground state.", "r²SCAN+rVV10 puts Cu's and Ag's filled d levels too high, so such a compound's gap is typically 0.6 to 1.1 eV too narrow, and can close."], "structure": {"cell": {"a": 6.154, "b": 13.719, "c": 5.615}, "sites": [["Rb", "4g", 0, 0.25, 0.2308], ["Cu", "4c", 0, 0, 0], ["Mg", "4b", 0.25, 0, 0.5], ["S", "8m", 0, 0.1069, 0.7218]], "relaxed_in": "r²SCAN+rVV10", "starting_structure": "a calculated one from the Alexandria database"}, "values": {"refractive_index_at_long_wavelengths": 2.04, "electronic_permittivity": 4.17, "refractive_index_at_589_nm": 2.12, "refractive_index_at_589_nm_by_polarisation": {"along a": 2.12, "along b": 2.09, "along c": 2.14}, "birefringence_at_long_wavelengths": 0.047, "birefringence_at_589_nm": 0.058, "abbe_number": 19, "onset_of_direct_absorption_at_1_per_μm_eV": 3.57, "onset_above_band_gap_eV": 0.15, "onset_of_direct_absorption_at_10_per_μm_eV": 4.4, "direct_absorption_at_589_nm_per_μm": 0, "efficiency_of_an_ideal_solar_cell_0.5_μm_thick_by_direct_absorption_percent": 1.0}, "ground_state": {"method": "r²SCAN+rVV10", "program": "dft", "energy_above_hull_meV_per_atom": 12, "magnetic_order": "none"}, "notes_on_the_results": {"notes": ["Every transition is moved up by 0.94 eV, which makes the least direct gap 3.43 eV, as in HSE06. That is also its band gap, to within 0.02 eV.", "The transition across r²SCAN+rVV10's least direct gap, at the zone-boundary point k = (0, 1, 0), is weak: its Kane energy 2|p|²/m is 0.75 eV, as a mean over polarisations (0.00 along a, 0.00 along b and 2.2 along c). The first transition at that point whose mean Kane energy is 1 eV or more lies 0.85 eV higher.", "Some polarisation reaches 1 per μm at 3.46 eV, and at 3.78 eV all of them do, a spread of 0.32 eV. By axis, it is first reached at 3.78 eV along a, 3.69 eV along b and 3.46 eV along c.", "Up to 10 eV, the mean ε₂, smoothed by 0.1 eV, has peaks of 5.5 at 5.3 eV and 5.5 at 7.4 eV.", "The remaining notes are on the crystal's structure and ground state.", "The crystal's relaxation began in space group P2/c with 10 atoms in the primitive cell, and ended within 0.03 Å of the higher symmetry of space group Cmme."]}, "run_times": {"this_property": ["HSE06 single point with band energies (10 atoms, 40 k-points, bands at 3 k-points): 12 s on 16 vCPUs (Intel Xeon).", "r²SCAN+rVV10 single point with independent-particle optics (10 atoms, 72 k-points, 36-point k-mesh for the optics, 95 bands, k·p interpolation between the k-points): 57 s on 4 vCPUs (Intel Xeon).", "r²SCAN+rVV10 single point with independent-particle optics (10 atoms, 72 k-points, 1 k-point for the optics, 18 empty bands): 33 s on 4 vCPUs (Intel Xeon).", "Together these used 9.2 vCPU-minutes."]}}